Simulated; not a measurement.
{"property": "binding energies and charge levels of a defect pair", "host": "silicon", "formula": "Si", "space_group": "Fd-3m", "defect": "Bi on a site of Si next to Zn on a site of Si", "symbol": "Bi_Si–Zn_Si", "method": "The defects' values and the gaps are calculated by DFT, and not measured. The main ones are the hybrid HSE06's, with r²SCAN's beside them where those were obtained. The program is the DFT code, a plane-wave PAW code, at 420 eV, with one mean-value k-point in each supercell. In every functional the cell is held at r²SCAN's lattice, and the host's sites and the distances between them are r²SCAN's. At each charge r²SCAN relaxed many starts in the small cell (sites, bonds made or broken, spins and random moves), and the best of those in the main cell. HSE06 then relaxed the best few at the charges that might be stable, with further starts where a carrier might settle on one atom. In the main cell the lowest states' energies add r²SCAN's change from that k-point to a 2×2×2 mesh. Charged cells have Kumagai and Oba's correction (Phys. Rev. B 89, 195205), by our own code, with the static permittivity. Band edges are the perfect crystal's in the same functional, a hybrid's from a coarse mesh plus r²SCAN's change to a fine one, and they aren't shifted to the measured gap. As a check of the size, r²SCAN's lowest structures were relaxed again in the large cell. There is no spin–orbit coupling, dispersion term or vibrational energy. Each run's spin is collinear and fixed. Open shells with no net spin were tried only on dangling bonds in a covalent crystal, or where some moments had turned over by themselves. Holes on separate anions were mostly tried only with parallel spins, so their net spin is undecided.", "known_error": "Against 60 measured levels of pairs, most of them in Si and none a deep one in an oxide, this method's HSE06 missed by 0.09 eV on average and by at most 0.42, so close levels or spins may be in the wrong order, and 14 of the 60 came out metastable or at or beyond a band's edge. Against 18 measured binding energies HSE06 missed by 0.21 eV on average and by at most 0.74, nearly always binding too strongly. Other functionals' values weren't checked against measurements. Levels in wide-gap oxides and nitrides are probably less sure, since they move with the share of exact exchange. The large cell moved about 95% of r²SCAN's levels and bindings by 0.09 eV or less, though it tends to move a layered host's further. Searching 61 defects again, with three times the random moves, found a lower state in HSE06 for 5 of them, by 0.2 to 0.5 eV, and at 7 of 183 stable charges.", "definitions": "The two parts are nearest neighbours of their kinds of site, and an interstitial lies beside its partner or on an atom beside it. A binding energy is the separate parts' energy less the pair's, so it's positive where they attract. At a fixed charge the parts share it in the cheapest way that their counted states allow, which may leave a hole (h⁺) or an electron (e⁻) to the crystal. At a given Fermi level each has its own stable charge, and electrons come and go at that level. A neutral defect is the lowest of its neutral state and its charged ones with their carriers given to the crystal, at the band's edge or self-trapped. Each charge has the lowest sites, shape and spin that were found for it, so a level may join states on unlike sites. Levels are thermodynamic. Stable charges, structures and unlabelled values are HSE06's. A level at or just beyond an edge is of a localised state, and may lie inside the real gap, above all where HSE06's is too narrow. Another functional's values are for the same charges, from its own valence band, and may lie outside its own gap. They're left out where no such state was obtained in it, or its lowest isn't counted. A state isn't counted if a carrier has over 30% of its weight spread on the far half of the atoms, so shallow, hydrogen-like levels are missing, and such a donor or acceptor shows as charged across the gap. Nor is one in which the host breaks down at an extreme charge, by joining its anions with more holes than the parts bring or by further atoms leaving their sites, though most that have a milder charge's shape do count, as do most pairs with v_O at +2. Such states weren't searched in full. A state's energy is its cell's less the perfect cell's, with its electrons exchanged at the valence band's top and no reservoir for its atoms. Its nearest atoms are in Å from its middle. An atom's moment is the spin in its share of the cell, which can be a neighbour's dangling bond's. A small v is a vacancy.", "notes_with_values_in_HSE06_unless_they_name_another_method": ["Some of these results are doubtful; see the notes after them."], "band_gap_eV": {"HSE06": 1.14, "r2SCAN": 0.77}, "binding_energies": {"at_fixed_charge": [{"reaction": "Bi_Si(+1) + Zn_Si(-1) → Bi_Si–Zn_Si(0)", "binding_eV": {"HSE06": 0.98, "r2SCAN": 0.99, "r2SCAN_in_the_large_cell": 0.99}}, {"reaction": "Bi_Si(+1) + Zn_Si(-2) → Bi_Si–Zn_Si(-1)", "binding_eV": {"HSE06": 1.32, "r2SCAN": 1.28, "r2SCAN_in_the_large_cell": 1.27}}], "by_fermi_level_in_HSE06": [{"fermi_level": "the valence band's top", "reaction": "Bi_Si(+1) + Zn_Si(0) + e⁻ → Bi_Si–Zn_Si(0)", "binding_eV": {"HSE06": 0.66}}, {"fermi_level": "mid-gap", "reaction": "Bi_Si(+1) + Zn_Si(-1) + e⁻ → Bi_Si–Zn_Si(-1)", "binding_eV": {"HSE06": 1.27}}, {"fermi_level": "the conduction band's bottom", "reaction": "Bi_Si(0) + Zn_Si(-2) → Bi_Si–Zn_Si(-1) + e⁻", "binding_eV": {"HSE06": 1.28}}], "between_neutral_defects_in_HSE06": {"binding_eV": {"HSE06": 1.77}, "with_their_carriers_in_the_crystal": []}, "further_apart_in_r2SCAN": {"charge": -1, "about": "Some pairings beyond nearest neighbours, on the nearest pair's kinds of site, each relaxed once at its spin, with no search. A negative energy means that it's bound more strongly.", "pairings": [{"sites_apart_Å": 3.85, "energy_above_the_nearest_pair_eV": {"r2SCAN": 0.63}}, {"sites_apart_Å": 4.52, "energy_above_the_nearest_pair_eV": {"r2SCAN": 0.69}}, {"sites_apart_Å": 5.45, "energy_above_the_nearest_pair_eV": {"r2SCAN": 0.8}}]}}, "stable_charges_in_HSE06": [0, -1], "charge_transition_levels": [{"transition": "(0/-1)", "above_valence_band_eV": {"HSE06": 0.29, "r2SCAN": 0.16, "r2SCAN_in_the_large_cell": 0.18}, "below_conduction_band_in_HSE06_eV": 0.86}], "parts_alone": {"Bi_Si": {"stable_charges_in_HSE06": [1, 0], "charge_transition_levels": [{"transition": "(+1/0)", "above_valence_band_eV": {"HSE06": 1.1}, "below_conduction_band_in_HSE06_eV": 0.04}]}, "Zn_Si": {"stable_charges_in_HSE06": [0, -1, -2], "charge_transition_levels": [{"transition": "(0/-1)", "above_valence_band_eV": {"HSE06": 0.32, "r2SCAN": 0.18, "r2SCAN_in_the_large_cell": 0.2}, "below_conduction_band_in_HSE06_eV": 0.83}, {"transition": "(-1/-2)", "above_valence_band_eV": {"HSE06": 0.63, "r2SCAN": 0.45, "r2SCAN_in_the_large_cell": 0.46}, "below_conduction_band_in_HSE06_eV": 0.52}], "levels_at_or_just_beyond_an_edge_in_HSE06": [{"transition": "(+1/0)", "above_valence_band_eV": {"HSE06": 0.01, "r2SCAN": -0.06, "r2SCAN_in_the_large_cell": -0.04}, "below_conduction_band_in_HSE06_eV": 1.14}]}}, "states": [{"method": "HSE06, with r²SCAN's change to the finer mesh in its energy", "charge": 1, "stable_for_fermi_levels_eV": null, "net_spin_μB": 0, "structure": "One Zn lies 0.45 Å from a 4-fold site of Si, with 3 Si at 2.31 to 2.44 Å and 1 Bi at 2.65 Å. One Bi lies on a 4-fold site of Si, with 3 Si at 2.61 to 2.63 Å and 1 Zn at 2.65 Å. Those two atoms are 2.65 Å apart.", "energy_eV": {"HSE06": -14444.064}, "of_which_Kumagai_Oba_correction_eV": 0.134}, {"method": "HSE06, with r²SCAN's change to the finer mesh in its energy", "charge": 0, "stable_for_fermi_levels_eV": [0.0, 0.29], "net_spin_μB": 1, "structure": "One Zn lies 0.48 Å from a 4-fold site of Si, with 3 Si at 2.33 to 2.44 Å and 1 Bi at 2.66 Å. One Bi lies on a 4-fold site of Si, with 3 Si at 2.61 to 2.63 Å and 1 Zn at 2.66 Å. Those two atoms are 2.66 Å apart. Its largest moments, in μB, are 0.25 on Si and 0.13 on Zn.", "energy_eV": {"HSE06": -14444.086}, "of_which_Kumagai_Oba_correction_eV": 0, "nearest_atoms": ["Zn 0.75 0.80 -0.75", "Bi -0.75 -0.80 0.75", "Si -0.91 1.88 -1.98", "Si 1.99 1.87 0.91", "Si 1.96 -0.95 -1.94", "Si 0.60 -2.37 2.35", "Si -2.35 -2.37 -0.60", "Si -2.33 0.56 2.34"]}, {"method": "HSE06, with r²SCAN's change to the finer mesh in its energy", "charge": -1, "stable_for_fermi_levels_eV": [0.29, 1.14], "net_spin_μB": 0, "structure": "One Zn lies 0.50 Å from a 4-fold site of Si, with 3 Si at 2.33 Å and 1 Bi at 2.66 Å. One Bi lies on a 4-fold site of Si, with 3 Si at 2.62 Å and 1 Zn at 2.66 Å. Those two atoms are 2.66 Å apart.", "energy_eV": {"HSE06": -14443.8}, "of_which_Kumagai_Oba_correction_eV": 0.035, "nearest_atoms": ["Zn 0.77 0.77 -0.77", "Bi -0.77 -0.77 0.77", "Si 1.89 -0.93 -1.89", "Si 1.89 1.89 0.93", "Si -0.93 1.89 -1.89", "Si -2.36 0.57 2.36", "Si 0.57 -2.36 2.36", "Si -2.36 -2.36 -0.57"]}], "search": {"charges_tried": [-3, -2, -1, 0, 1, 2, 3], "r2SCAN_relaxations_in_the_small_cell": 270, "r2SCAN_relaxations_in_the_main_cell": 9, "HSE06_relaxations": 4}, "host_crystal": {"lattice": "relaxed in r²SCAN", "primitive_cell_Å": ["0.0000 2.7221 -2.7221", "-2.7221 -2.7221 0.0000", "0.0000 2.7221 2.7221"], "atoms_Å": ["Si -2.0415 0.6805 -2.0416", "Si -0.6805 2.0416 2.0416"], "static_permittivity_in_r2SCAN_xx_yy_zz": [11.7, 11.7, 11.7], "supercells": {"small": {"atoms": 64, "nearest_image_Å": 10.9}, "main": {"atoms": 216, "nearest_image_Å": 16.3, "matrix": [[-3, -6, -3], [-3, 0, 3], [-3, 0, -3]], "k_point": [0.23, -0.23, -0.25]}, "large": {"atoms": 512, "nearest_image_Å": 21.8}}}, "notes_on_the_results": {"notes_with_values_in_HSE06_unless_they_name_another_method": ["Zn_Si(+1) has another spin within 0.1 eV, so its spin is undecided."]}, "run_times": ["search of many r²SCAN relaxations, four at a time, in the small cell, 11 runs (64 atoms): 354 to 1,160 s each on 16 vCPUs (AMD EPYC).", "r²SCAN relaxation, in the main cell, 13 runs: 70 to 260 s each on 8 vCPUs (AMD EPYC).", "HSE06 band edges, in the primitive cell (2 atoms): 7 s on 32 vCPUs (AMD EPYC).", "r²SCAN band edges, in the primitive cell, 2 runs (2 atoms): 6 to 14 s each on 32 vCPUs (AMD EPYC).", "HSE06 relaxation, in the main cell, 5 runs: 7 to 19 s each on one H100.", "r²SCAN single point, in the main cell on 2×2×2 k-points, 12 runs: 87 to 267 s each on 16 vCPUs (AMD EPYC).", "r²SCAN single point, in the main cell, 4 runs: 65 to 149 s each on 8 vCPUs (AMD EPYC).", "r²SCAN relaxation, in the large cell: 113 s on 32 vCPUs (AMD EPYC).", "r²SCAN relaxation, in the large cell, 3 runs: 9 to 15 s each on one H100."]}